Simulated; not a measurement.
{"formula": "Sr3Au2Al7", "space_group": "R-3m", "property": "plasma frequency and Fermi velocity", "method": {"name": "r²SCAN", "program": "The DFT code and BoltzTraP2 26.3.1", "known_error": "In our tests on 28 metals, its plasma frequencies missed the measured ones by 13% in the median and were mostly too high, most of all in the magnets Fe and FeSn, at 1.7 and 2.6 times the measured."}, "notes": ["BoltzTraP2 interpolated the bands from 663 irreducible k-points. The sums over the Fermi surface are at 300 K, without spin–orbit coupling. The plasma frequency is Drude's, unscreened. All electrons are taken to have one mean free path λ, which isn't calculated. Correlations that make electrons heavier are left out."], "values": {"plasma_frequency_eV": 4.48, "rms_fermi_velocity_1e5_m_per_s": 6.3, "resistivity_times_mean_free_path_1e-16_ohm_m2": 16.6, "lowest_plasma_frequency_eV": 3.69, "highest_plasma_frequency_eV": 4.83, "resistivity_times_mean_free_path_along_best_axis_1e-16_ohm_m2": 14.8, "resistivity_times_mean_free_path_along_worst_axis_1e-16_ohm_m2": 22.0}, "structure": {"cell": {"a": 5.78, "c": 27.023}, "sites": [["Sr", "3a", 0, 0, 0], ["Sr", "6c", 0, 0, 0.1439], ["Au", "6c", 0, 0, 0.3365], ["Al", "3b", 0, 0, 0.5], ["Al", "18h", 0.1633, 0.8367, 0.2548]], "relaxed_in": "r²SCAN", "starting_structure": "a calculated one from the Alexandria database"}, "ground_state": {"method": "r²SCAN", "program": "dft", "energy_above_hull_meV_per_atom": 61, "magnetic_order": "none"}, "notes_on_the_results": {"notes": ["The plasma frequency is 4.83 eV in the ab plane and 3.69 along c, with a root mean square of 4.48. On their own k-mesh, these sums have 0.42 states per eV and atom at the Fermi level.", "The resistivity times λ is 14.8 × 10⁻¹⁶ Ω m² in the ab plane and 22.0 along c, with a harmonic mean of 16.6."]}, "run_times": {"this_property": ["r²SCAN single point with band energies (12 atoms, 196 k-points, bands at 40 k-points): 15 s on 4 vCPUs (AMD EPYC).", "r²SCAN single point with band energies, 6 runs (12 atoms, 196 k-points): from 11 s (bands at 320 k-points) to 17 s (bands at 98 k-points) on 16 vCPUs (AMD EPYC), summing to 87 s.", "BoltzTraP2, band interpolation and Boltzmann transport, 4 runs (12 atoms, 6 bands): from 7 s (40 irreducible k-points) to 12 s (663 irreducible k-points) on 4 vCPUs (AMD EPYC), summing to 33 s.", "Together these used 26 vCPU-minutes."]}}